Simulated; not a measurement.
{"material": "In(101) on Ta₂C(0001) (anti-CdI₂ structure)", "family": "metal films on conducting carbides and nitrides", "design": {"metal": "In(101)", "substrate": "Ta2C(0001)"}, "interface": "In(101) on Ta₂C(0001) (anti-CdI₂ structure)", "metal_structure": "body-centred tetragonal", "model": "A clean film on a clean face, at 0 K. It is strained to a common cell with at least six of its atoms to a layer, and never to a smaller one or a multiple of that, even where the two lattices match, so it usually meets the face at many different sites. The work of adhesion is the work to part them, or twice the metal's surface energy if that is less. The contact angle follows from it by the Young–Dupré equation.", "method": "r²SCAN+rVV10 with PAW at 450 eV, in the DFT code. The learned potential PET-MAD searched for the face's reconstruction and the film's placing, and DFT relaxed the lowest that it found, with the ceramic's lower half held and the film's outer layers rigid. There is no dipole correction. Each material's crystal and surface energy, and an insulator's band edges, were calculated once beforehand, and aren't among this design's timed runs.", "check_against_measurements": {"summary": "The work of adhesion was compared with published wetting, mostly read at second hand (Samsonov 1980, Xiao 1996, Nicholas 1998, Frage 2002, and others). Nearly all is of liquid drops, whose works were divided by 0.78, the median ratio of the liquids' measured tensions to the calculated surface energies. Only six pairs on these crystals were scored, too few for a verdict. Changes between Ag, Cu, Co and Ni on TiN were 0.89 J/m² off, against 1.68 for predicting none. The one change of substrate was 2.7 J/m² off, against a single doubtful angle for Co on ZrN, so the least change is supported only for a change of metal. On TiN and TiC, Ag, Cu, Co and Sn came out 0.5 to 1.2 J/m² too high. Pairs that reacted in the laboratory or were disputed were left out, though some are allowed here, such as Co on TiC. The angle was not scored, and the height is unchecked. Those six are all on the rock salt structure. Two that were found later, Cu on Mo₂C and Ag on Ti₂SnC, were missed by 0.1 and 0.2 J/m². The second was calculated to wet fully, so its value is just twice silver's surface energy. The other structures are unchecked, as are films of Sb, Bi and compounds.", "properties": {"work of adhesion": {"bar": "missed, with an error in a change of 1.30 J/m² where at most 0.45 was allowed, on 4 independent changes where 8 were needed", "least_change_taken_as_resolved": "1.5 J/m²"}}}, "caution": "Some of these results are doubtful; see the notes after them.", "work_of_adhesion_J_per_m2": 1.03, "work_to_part_J_per_m2": 3.21, "work_to_part_before_sides_relax_J_per_m2": 3.3, "work_to_part_by_PET_MAD_J_per_m2": 2.81, "given_back_as_sides_relax_J_per_m2": {"film": 0.08, "ceramic": 0.01}, "contact_angle_degrees": 0, "metal_surface_energy_J_per_m2": 0.52, "ceramic_surface_energy_mean_of_both_faces_J_per_m2": 3.41, "first_layer_above_highest_ceramic_atom_angstrom": 2.41, "first_layer_to_nearest_ceramic_atom": {"In–Ta": {"least_angstrom": 2.95, "mean_angstrom": 2.97, "film_atoms": 8, "film_atoms_near_the_least": 8, "near_means_within_angstrom": 0.35}, "In–C": {"least_angstrom": 4.01, "mean_angstrom": 4.04, "film_atoms": 8, "film_atoms_near_the_least": 8, "near_means_within_angstrom": 0.35}}, "in_the_top_angstrom_of_a_cell_of_the_bare_face": "1 Ta", "area_angstrom2": 75.0, "film_principal_strains": [0.0375, -0.0482], "angle_as_laid_between_film_shortest_in_plane_bond_and_face_shortest_repeat_degrees": 19.1, "k_mesh": [3, 3, 1], "crystals": ["Ta₂C is indexed in P-3m1, with a = 3.103 Å, c = 4.933 Å, as DFT relaxed it. It started from the Crystallography Open Database's entry 8101059, which PET-MAD relaxed first."], "structure_relaxed_by_PET_MAD": {"cell_angstrom": [[-7.757, 2.687, 0.0], [-4.654, -8.061, 0.0], [0.0, 0.0, 29.091]], "elements": ["Ta", "Ta", "Ta", "Ta", "Ta", "Ta", "Ta", "Ta", "Ta", "C", "C", "C", "C", "C", "C", "C", "C", "C", "Ta", "Ta", "Ta", "Ta", "Ta", "Ta", "Ta", "Ta", "Ta", "Ta", "Ta", "Ta", "Ta", "Ta", "Ta", "Ta", "Ta", "Ta", "C", "C", "C", "C", "C", "C", "C", "C", "C", "Ta", "Ta", "Ta", "Ta", "Ta", "Ta", "Ta", "Ta", "Ta", "In", "In", "In", "In", "In", "In", "In", "In", "In", "In", "In", "In", "In", "In", "In", "In", "In", "In", "In", "In", "In", "In", "In", "In", "In", "In", "In", "In", "In", "In", "In", "In"], "positions_angstrom": [[-4.653, -4.479, 5.5], [-7.756, -4.479, 5.5], [-10.858, -4.479, 5.5], [-3.101, -1.792, 5.5], [-6.204, -1.792, 5.5], [-9.307, -1.792, 5.5], [-6.204, -7.166, 5.5], [-4.653, 0.895, 5.5], [-7.756, 0.895, 5.5], [-10.859, -2.688, 6.71], [-6.205, -5.375, 6.71], [-9.308, -5.375, 6.71], [-9.308, -0.0, 6.71], [-4.654, -2.688, 6.71], [-7.756, -2.688, 6.71], [-7.756, 2.687, 6.71], [-3.102, -0.0, 6.71], [-6.205, -0.0, 6.71], [-6.206, -3.583, 7.956], [-9.308, -3.583, 7.956], [-4.654, -6.27, 7.956], [-4.654, -0.896, 7.956], [-7.757, -0.896, 7.956], [-3.103, -3.583, 7.956], [-7.757, -6.27, 7.956], [-6.206, 1.791, 7.956], [-1.551, -0.896, 7.956], [-4.654, -4.472, 10.4], [-7.756, -4.472, 10.399], [-10.854, -4.48, 10.401], [-3.107, -1.792, 10.401], [-6.207, -1.793, 10.406], [-9.314, -1.788, 10.413], [-6.207, -7.164, 10.385], [-4.66, 0.894, 10.398], [-7.759, 0.893, 10.397], [-3.111, -5.378, 11.669], [-6.208, -5.367, 11.638], [-9.296, -5.383, 11.661], [-1.551, -2.675, 11.667], [-4.653, -2.686, 11.662], [-7.76, -2.688, 11.66], [-4.651, -8.06, 11.636], [-3.105, -0.001, 11.638], [-6.205, -0.002, 11.653], [-6.206, -3.582, 12.912], [-9.31, -3.596, 12.901], [-4.674, -6.269, 12.859], [-4.65, -0.889, 12.911], [-7.749, -0.899, 12.898], [-3.101, -3.576, 12.906], [-7.748, -6.282, 12.869], [-6.218, 1.79, 12.899], [-1.547, -0.879, 12.871], [-12.467, -7.085, 15.293], [-15.45, -7.044, 15.313], [-17.102, -9.938, 15.304], [-16.972, -4.444, 15.302], [-18.597, -7.134, 15.334], [-20.099, -9.991, 15.318], [-13.917, -9.895, 15.332], [-23.447, -9.86, 15.29], [-12.77, -7.872, 18.135], [-15.907, -9.167, 17.989], [-16.706, -12.628, 18.102], [-18.364, -7.327, 18.261], [-19.003, -10.634, 18.091], [-15.133, -5.92, 18.094], [-21.433, -8.614, 18.059], [-22.13, -12.004, 18.186], [-11.901, -6.95, 20.892], [-15.003, -8.293, 20.892], [-15.779, -11.652, 20.892], [-17.331, -6.278, 20.892], [-18.106, -9.637, 20.892], [-18.882, -12.996, 20.892], [-20.433, -7.622, 20.892], [-21.209, -10.98, 20.892], [-13.836, -6.878, 23.591], [-16.939, -8.222, 23.591], [-17.715, -11.581, 23.591], [-19.266, -6.206, 23.591], [-20.042, -9.565, 23.591], [-20.818, -12.924, 23.591], [-14.612, -10.237, 23.591], [-23.145, -10.909, 23.591]]}, "structure_relaxed_by_DFT": {"cell_angstrom": [[-7.757, 2.687, 0.0], [-4.654, -8.061, 0.0], [0.0, 0.0, 29.091]], "elements": ["Ta", "Ta", "Ta", "Ta", "Ta", "Ta", "Ta", "Ta", "Ta", "C", "C", "C", "C", "C", "C", "C", "C", "C", "Ta", "Ta", "Ta", "Ta", "Ta", "Ta", "Ta", "Ta", "Ta", "Ta", "Ta", "Ta", "Ta", "Ta", "Ta", "Ta", "Ta", "Ta", "C", "C", "C", "C", "C", "C", "C", "C", "C", "Ta", "Ta", "Ta", "Ta", "Ta", "Ta", "Ta", "Ta", "Ta", "In", "In", "In", "In", "In", "In", "In", "In", "In", "In", "In", "In", "In", "In", "In", "In", "In", "In", "In", "In", "In", "In", "In", "In", "In", "In", "In", "In", "In", "In", "In", "In"], "positions_angstrom": [[-4.653, -4.479, 5.5], [-7.756, -4.479, 5.5], [-10.858, -4.479, 5.5], [-3.101, -1.792, 5.5], [-6.204, -1.792, 5.5], [-9.307, -1.792, 5.5], [-6.204, -7.166, 5.5], [-4.653, 0.895, 5.5], [-7.756, 0.895, 5.5], [-10.859, -2.688, 6.71], [-6.205, -5.375, 6.71], [-9.308, -5.375, 6.71], [-9.308, -0.0, 6.71], [-4.654, -2.688, 6.71], [-7.756, -2.688, 6.71], [-7.756, 2.687, 6.71], [-3.102, -0.0, 6.71], [-6.205, -0.0, 6.71], [-6.206, -3.583, 7.956], [-9.308, -3.583, 7.956], [-4.654, -6.27, 7.956], [-4.654, -0.896, 7.956], [-7.757, -0.896, 7.956], [-3.103, -3.583, 7.956], [-7.757, -6.27, 7.956], [-6.206, 1.791, 7.956], [-1.551, -0.896, 7.956], [-4.658, -4.485, 10.426], [-7.765, -4.487, 10.425], [-10.863, -4.488, 10.423], [-3.112, -1.805, 10.428], [-6.212, -1.806, 10.43], [-9.316, -1.802, 10.428], [-6.214, -7.176, 10.416], [-4.664, 0.884, 10.426], [-7.764, 0.882, 10.422], [-3.116, -5.386, 11.675], [-6.215, -5.378, 11.645], [-9.308, -5.393, 11.673], [-1.559, -2.686, 11.674], [-4.662, -2.697, 11.673], [-7.764, -2.701, 11.666], [-4.656, -8.071, 11.641], [-3.117, -0.013, 11.648], [-6.213, -0.012, 11.664], [-6.214, -3.606, 12.911], [-9.316, -3.599, 12.896], [-4.685, -6.285, 12.876], [-4.657, -0.9, 12.905], [-7.761, -0.913, 12.889], [-3.109, -3.587, 12.906], [-7.746, -6.295, 12.885], [-6.231, 1.784, 12.892], [-1.556, -0.879, 12.883], [-12.469, -7.094, 15.296], [-15.451, -7.043, 15.32], [-17.138, -9.981, 15.332], [-17.001, -4.46, 15.313], [-18.601, -7.165, 15.327], [-20.137, -10.008, 15.328], [-13.933, -9.891, 15.321], [-23.431, -9.872, 15.294], [-12.81, -7.95, 18.147], [-15.862, -9.184, 17.994], [-16.772, -12.711, 18.116], [-18.41, -7.415, 18.3], [-19.002, -10.676, 18.117], [-15.195, -5.986, 18.151], [-21.501, -8.761, 18.109], [-22.168, -12.082, 18.238], [-11.844, -6.875, 20.921], [-14.947, -8.218, 20.921], [-15.723, -11.577, 20.921], [-17.274, -6.203, 20.921], [-18.05, -9.562, 20.921], [-18.826, -12.921, 20.921], [-20.377, -7.546, 20.921], [-21.153, -10.905, 20.921], [-13.78, -6.803, 23.621], [-16.883, -8.147, 23.621], [-17.658, -11.506, 23.621], [-19.21, -6.131, 23.621], [-19.986, -9.49, 23.621], [-20.761, -12.849, 23.621], [-14.556, -10.162, 23.621], [-23.088, -10.834, 23.621]]}, "work_of_adhesion_is_capped": "The calculated work to part is larger than the metal's own work of cohesion, so the work of adhesion is the latter. The work to part is the interface's, and a margin of under about 0.1 J/m² doesn't settle which would break first.", "notes_on_the_results": {"warnings": ["The first layer's atoms have moved sideways against one another by 1.2 Å in rms, so that layer has turned or rearranged under the rest of the film, and the results are for that structure. In PET-MAD this placing takes 2.81 J/m² to part, against a median of 2.72 for all 16."]}, "run_times": ["search of a film's placings with PET-MAD (86 atoms): 79 s on 16 vCPUs (AMD EPYC).", "r²SCAN+rVV10 relaxation of a slab, 5 runs (32 to 86 atoms): 31 to 184 s each on 16 vCPUs (AMD EPYC)."]}